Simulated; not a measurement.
{"formula": "CaFeAl11", "space_group": "C2/m", "property": "electric field gradients and quadrupole couplings", "method": {"name": "r²SCAN", "program": "dft", "known_error": "In our tests on 74 crystals, none a known magnet or with a U, 83 quadrupole couplings lay typically 10% from the measured ones, but small ones can be far off, and in four salts with nearly degenerate d orbitals Fe's Mössbauer splittings were mostly 1.6 to 3 times too large."}, "notes": ["The gradients are for atoms at rest. Vzz is the tensor's principal value of largest size. A coupling is the size of eQVzz/h, for the isotope's tabulated quadrupole moment Q (Stone, IAEA, INDC(NDS)-0833, 2021). A site's number counts its element's sites in the structure's order.", "The gradients are those of the magnetic state, whose order, uneven filling of the orbitals or slight distortion can give a site a gradient or an asymmetry that the structure's symmetry forbids. Where it makes a site's atoms differ, the largest is given. An NQR line leaves out the hyperfine field of that order, which would split it.", "The remaining notes are on the crystal's structure and ground state.", "r²SCAN puts the magnetic metals Cr, Fe and Co too low in energy beside many of their compounds, so one that has been made can seem unstable, most of all where that element is among its competing phases.", "r²SCAN can give a metal moments that are too large, or that the real one lacks, and can choose the wrong order."], "caution": "Some of these results are doubtful; see the notes after them.", "values": {"sites": {"Ca": {"Vzz_1e21_V_per_m2": 0.59, "asymmetry": 0.61, "isotope": "43Ca", "quadrupole_coupling_size_MHz": 0.582, "highest_NQR_line_MHz": 0.12}, "Fe": {"Vzz_1e21_V_per_m2": 1.18, "asymmetry": 0.03}, "Al1": {"Vzz_1e21_V_per_m2": -2.27, "asymmetry": 0.46, "Vzz_axis": "towards a neighbouring Fe", "isotope": "27Al", "quadrupole_coupling_size_MHz": 8.03, "highest_NQR_line_MHz": 2.32}, "Al2": {"Vzz_1e21_V_per_m2": 1.09, "asymmetry": 0.35, "Vzz_axis": "at 82° to its shortest bond (to Al)", "isotope": "27Al", "quadrupole_coupling_size_MHz": 3.86, "highest_NQR_line_MHz": 1.13}, "Al3": {"Vzz_1e21_V_per_m2": 1.9, "asymmetry": 0.78, "Vzz_axis": "at 85° to its shortest bond (to Fe)", "isotope": "27Al", "quadrupole_coupling_size_MHz": 6.73, "highest_NQR_line_MHz": 1.85}, "Al4": {"Vzz_1e21_V_per_m2": -1.39, "asymmetry": 0.79, "Vzz_axis": "at 41° to its shortest bond (to Al)", "isotope": "27Al", "quadrupole_coupling_size_MHz": 4.92, "highest_NQR_line_MHz": 1.35}}}, "structure": {"cell": {"a": 5.169, "b": 12.715, "c": 7.039, "beta": 110.33}, "sites": [["Ca", "2a", 0, 0, 0], ["Fe", "2d", 0, 0.5, 0.5], ["Al", "2c", 0, 0, 0.5], ["Al", "4e", 0.25, 0.25, 0], ["Al", "8j", 0.1042, 0.3919, 0.2288], ["Al", "8j", 0.1894, 0.1729, 0.3603]], "relaxed_in": "r²SCAN", "starting_structure": "a calculated one from the Alexandria database"}, "ground_state": {"method": "r²SCAN", "program": "dft", "energy_above_hull_meV_per_atom": 39, "magnetic_order": "antiferromagnetic"}, "notes_on_the_results": {"notes": ["By Löwdin's projections, Al1's p orbital along the axis of Vzz holds 0.84 electrons, and the two across it 0.72 each on average; Al3's p orbital along the axis of Vzz holds 0.69 electrons, and the two across it 0.76 each on average; Al4's p orbital along the axis of Vzz holds 0.76 electrons, and the two across it 0.66 each on average. These counts move charge from anions to cations, so they compare only between sites with like neighbours, and to about 0.03 electron. In our tests an imbalance of under 0.2 electron followed the gradient poorly.", "At Ca and Fe, a coarser mesh of k-points may change the gradient by up to a quarter, or by 0.04 × 10²¹ V/m² where it is small."]}, "run_times": {"this_property": ["r²SCAN single point with electric field gradients, 2 runs (26 atoms, spin-polarised): 24 s (135 k-points) and 38 s (224 k-points) on 16 vCPUs (AMD EPYC).", "r²SCAN single point (26 atoms, 216 k-points, spin-polarised): 43 s on 16 vCPUs (AMD EPYC).", "Together these used 28 vCPU-minutes."]}}